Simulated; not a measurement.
{"formula": "InGaSiF6", "space_group": "P3m1", "property": "second-order optical susceptibility", "method": {"name": "r²SCAN perturbation theory to third order, for the electrons at low frequency with the ions held", "program": "The DFT code, with our own scripts for the figures over directions", "known_error": "In our tests on 17 crystals with gaps over 1.5 eV in r²SCAN, a main entry was typically 15% from the one measured with infrared light and at worst 3 times it, in NaNO₂, and small entries were far rougher."}, "notes": ["The response has local fields but no excitons, and keeps r²SCAN's own gap, which is about 4.5 eV on its k-mesh, though a mesh can miss the band edges.", "d is half of χ⁽²⁾, in Voigt's notation with x along a and z along c. Symmetry, and Kleinman's at low frequency, gives the entries that aren't listed, and all change sign in the inverted crystal.", "A powder's d is Kurtz and Perry's root mean square over orientations, which ignores phase matching. The largest d is a size, without its sign.", "Miller's ratio is the powder's d over the cube of the mean linear susceptibility.", "The remaining notes are on the crystal's structure and ground state.", "The gap of a halide in r²SCAN is typically 25 to 35% too narrow, by our tests."], "values": {"powder_d_pm_per_V": 1.02, "largest_d_with_pump_and_harmonic_polarised_alike_pm_per_V": 2.17, "light_polarised_for_that_d": "along c", "d_pm_per_V": {"d33": 2.17, "d22": -0.23, "d31": 0.21}, "refractive_indices_for_light_polarised": {"across c": 1.705, "along c": 1.66}, "miller_ratio_pm_per_V": 0.159}, "structure": {"cell": {"a": 5.654, "c": 5.002}, "sites": [["In", "1a", 0, 0, 0], ["Ga", "1b", "1/3", "2/3", 0.4534], ["Si", "1c", "2/3", "1/3", 0.5932], ["F", "3d", 0.5236, 0.4764, 0.7876], ["F", "3d", 0.8091, 0.1909, 0.401]], "relaxed_in": "r²SCAN", "starting_structure": "a calculated one from the Alexandria database"}, "ground_state": {"method": "r²SCAN", "program": "dft", "energy_above_hull_meV_per_atom": 71, "magnetic_order": "none"}, "run_times": {"this_property": ["r²SCAN DFPT Raman tensors and χ⁽²⁾ with their ground state (9 atoms, 3×3×3 k-mesh, 4×4×4 k-mesh for the density and further k-points of its own for the field's response): 60 s on 16 vCPUs (Intel Xeon)."]}}